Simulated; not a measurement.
{"formula": "Ba8Ni6N7", "space_group": "C2/c", "property": "orbital make-up of the electronic states", "method": {"name": "r²SCAN, with Löwdin's projections of the states", "program": "our DFT code", "known_error": "In our tests on 61 crystals, our DFT code and VASP agreed within 0.05 eV on a centre and 1 point on a share nine times in ten, but another choice of orbitals often changes a share by 10 to 60% of itself, and typically moves a centre by 0.1 eV, or by 0.3 for an early metal's d and 0.7 for a metal's p."}, "notes": ["Our DFT code projects the states on free atoms' orbitals, made orthogonal by Löwdin's method, and our own script averages over energy, so counts and shares are approximate.", "A shell's centre is the mean energy of the middle 80% of its filled states, over all its element's atoms, and its marks are the means around their 10% and 90% points. Its count includes its share of the bonds, so a formally empty shell has one too.", "What a shell has below the lowest energy that is counted, as in the 2s bands of N, O and F, is left out, so its count can be short.", "Energies are from the valence-band top, and states are counted down to −12 eV, or −17 for Ba 5p. A shell may have gaps between its marks, so its centre is a mean and needn't be a level. Weight in a distant band can pull a mark far out, and the centre too.", "The shares of the highest filled and the lowest empty state are means over any states that are degenerate with them. Those within 0.3 eV can differ, since a flatter band nearby can outweigh that state.", "The rest of the states lies in shells that aren't named, such as most elements' outer s, or in no orbital, as between the atoms. Most metals' empty p shells aren't projected on, so their neighbours' counts and shares take in part of that weight.", "The empty d shell of Ba is projected on for the shares, and not for the counts.", "The d shell of Ba is wide enough to take in part of the neighbours' states, so its weight in the filled states can be too high.", "These states are calculated without spin–orbit coupling, which would split Ba 5p.", "The remaining notes are on the crystal's structure and ground state.", "r²SCAN can choose the wrong magnetic order, or give one to a crystal that really has none."], "caution": "The crystal's structure or ground state is in some doubt; see the notes after the results.", "values": {"filled_shells": {"Ba 5p": {"electrons_per_atom": 6.0, "centre_eV": -13.71, "lower_mark_eV": -14.8, "upper_mark_eV": -12.9}, "Ni 3d": {"electrons_per_atom": 8.7, "centre_eV": -2.24, "lower_mark_eV": -4.6, "upper_mark_eV": -1.1}, "N 2p": {"electrons_per_atom": 4.5, "centre_eV": -3.48, "lower_mark_eV": -5.6, "upper_mark_eV": -1.1}}, "shares_within_0.3_eV_of_the_valence_band_top_percent": {"Ni 3d": 48, "N 2p": 26, "Ba 5d": 18, "the rest": 8}, "shares_within_0.3_eV_of_the_conduction_band_bottom_percent": {"Ni 3d": 45, "Ba 5d": 26, "N 2p": 22, "the rest": 7}, "shares_of_the_highest_filled_state_percent": {"Ni 3d": 45, "N 2p": 26, "Ba 5d": 20, "the rest": 9}, "shares_of_the_lowest_empty_state_percent": {"Ni 3d": 46, "Ba 5d": 30, "N 2p": 16, "the rest": 7}, "other_spins_edge_below_the_valence_band_top_eV": 0.04, "other_spins_edge_above_the_conduction_band_bottom_eV": 0.14, "top_and_bottom_have_opposite_spins": false}, "structure": {"cell": {"a": 9.517, "b": 16.61, "c": 12.004, "beta": 107.03}, "sites": [["Ba", "4e", 0, 0.2473, 0.25], ["Ba", "4e", 0, 0.9177, 0.25], ["Ba", "8f", 0.0651, 0.298, 0.6033], ["Ba", "8f", 0.0855, 0.4678, 0.1429], ["Ba", "8f", 0.207, 0.0896, 0.1001], ["Ni", "8f", 0.1391, 0.0793, 0.3858], ["Ni", "8f", 0.2475, 0.119, 0.6013], ["Ni", "8f", 0.2479, 0.2085, 0.8669], ["N", "4c", 0.25, 0.25, 0], ["N", "4e", 0, 0.0851, 0.25], ["N", "4e", 0, 0.5922, 0.25], ["N", "8f", 0.1946, 0.4418, 0.5001], ["N", "8f", 0.238, 0.1691, 0.7286]], "relaxed_in": "r²SCAN", "starting_structure": "a calculated one from the Materials Project"}, "ground_state": {"method": "r²SCAN", "program": "our DFT code", "energy_above_hull_meV_per_atom": 4, "magnetic_order": "ferrimagnetic"}, "notes_on_the_results": {"notes": ["The highest energy at which Ba 5p holds most of the states is −12.66 eV, and the next band begins 1.10 eV above that.", "The remaining notes are on the crystal's structure and ground state.", "In its magnetic order, a distortion shifts atoms by up to 0.02 Å, which is averaged out in the structure that is given.", "Calculated moments can open a gap as narrow as this crystal's in one that is really a metal, as r²SCAN's do in TaSe₂, though a real gap may also be wider."]}, "run_times": {"this_property": ["Our DFT code, r²SCAN single point with density of states, 2 runs (42 atoms, 48 k-points, 245-point k-mesh for the density of states, spin-polarised): 20 min each on 16 vCPUs (AMD EPYC).", "Of these, the runs added for the analysis of the shells (methods run: r²SCAN) used 5.4 vCPU-hours.", "Of these, the runs added for the analysis of the band edges (methods run: r²SCAN) used 5.2 vCPU-hours.", "A calculation may also rest on runs that weren't added for it."]}}